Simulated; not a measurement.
{"series": "Ions by the loss of H from ReOₙH, in the gas", "what_changes": "the number of O ligands, n", "about": "These values are gathered from the members' own records, and the series may have further members that aren't given here. A pair of members is compared in the methods that have both. The methods disagree on it if two put it in opposite orders, each by more than any stated margin, and it's otherwise too close to tell if one is within that margin. Signs are counted likewise. A percentage is null where the mean size is within the margin. Agreement between methods doesn't show that they're right.", "quantities": [{"quantity": "the threshold at 0 K of dissociative attachment, with the electron on what is lost, in eV", "methods_and_checks": ["A threshold is the least energy that an electron has to bring for the parts at rest, with no barrier or resonance calculated, and a negative one means that the step gives out energy. Single points in PySCF, in a triple-zeta basis with diffuse functions (quadruple zeta for CCSD(T)), on ωB97X-D3(BJ) structures, with a shared spin–orbit shift and, unless the value is vertical, zero-point energy. A member may never have been made. Each ion has the lowest form that any start reached. Other isomers weren't searched for, and may lie lower. Thresholds of attachment aren't checked against measurements."], "members": [{"member": "e⁻ + ReH → Re + H⁻", "ωB97M-V": 1.34, "PBE0-D3(BJ)": 1.59, "r²SCAN-D4": 1.65, "B2GP-PLYP-D3(BJ)": 1.53, "CCSD(T)": 1.29}, {"member": "e⁻ + Re(O)H → ReO + H⁻", "note": "The methods disagree on the spin of Re(O)H: the quintet is lower in PBE0-D3(BJ) and r²SCAN-D4, by up to 0.09 eV. The relaxed Re(O)H is taken as the triplet in every method. The methods disagree on the spin of ReO: the doublet is lower in r²SCAN-D4, by up to 0.04 eV. The relaxed ReO is taken as the quartet in every method. Its own record has more doubts.", "ωB97M-V": 2.33, "PBE0-D3(BJ)": 2.51, "r²SCAN-D4": 2.56, "B2GP-PLYP-D3(BJ)": 2.59, "CCSD(T)": 2.33}, {"member": "e⁻ + ReO2H → ReO2 + H⁻", "note": "The singlet of ReO2H lies too close to its triplet to be sure of its spin.", "ωB97M-V": 2.57, "PBE0-D3(BJ)": 2.62, "r²SCAN-D4": 2.61, "B2GP-PLYP-D3(BJ)": 2.75, "CCSD(T)": 2.53}, {"member": "e⁻ + ReO3H → ReO3 + H⁻", "ωB97M-V": 2.68, "PBE0-D3(BJ)": 2.8, "r²SCAN-D4": 2.78, "B2GP-PLYP-D3(BJ)": 2.97, "CCSD(T)": 2.74}], "agreement": {"margin": 0.05, "all methods": {"on_each_member's_sign": {"agree": 4, "disagree": 0}, "on_each_pair's_order": {"agree": 5, "disagree": 0, "too_close_to_tell": 1}}, "PBE0-D3(BJ) against ωB97M-V": {"on_each_member's_sign": {"agree": 4, "disagree": 0}, "on_each_pair's_order": {"agree": 6, "disagree": 0}, "mean_difference": 0.15, "mean_absolute_difference_as_percent_of_the_mean_size": 6.7, "mean_absolute_difference_in_changes_between_members_as_percent_of_their_mean_size": 15.5}, "r²SCAN-D4 against ωB97M-V": {"on_each_member's_sign": {"agree": 4, "disagree": 0}, "on_each_pair's_order": {"agree": 5, "disagree": 0, "too_close_to_tell": 1}, "mean_difference": 0.17, "mean_absolute_difference_as_percent_of_the_mean_size": 7.6, "mean_absolute_difference_in_changes_between_members_as_percent_of_their_mean_size": 22.1}, "B2GP-PLYP-D3(BJ) against ωB97M-V": {"on_each_member's_sign": {"agree": 4, "disagree": 0}, "on_each_pair's_order": {"agree": 6, "disagree": 0}, "mean_difference": 0.23, "mean_absolute_difference_as_percent_of_the_mean_size": 10.3, "mean_absolute_difference_in_changes_between_members_as_percent_of_their_mean_size": 9.4}, "CCSD(T) against ωB97M-V": {"on_each_member's_sign": {"agree": 4, "disagree": 0}, "on_each_pair's_order": {"agree": 6, "disagree": 0}, "mean_difference": -0.0075, "mean_absolute_difference_as_percent_of_the_mean_size": 1.7, "mean_absolute_difference_in_changes_between_members_as_percent_of_their_mean_size": 8.7}}}, {"quantity": "the threshold at 0 K of dissociative ionisation, in eV", "methods_and_checks": ["A threshold is the least energy that an electron has to bring for the parts at rest, with no barrier or resonance calculated, and a negative one means that the step gives out energy. Single points in PySCF, in a triple-zeta basis with diffuse functions (quadruple zeta for CCSD(T)), on ωB97X-D3(BJ) structures, with a shared spin–orbit shift and, unless the value is vertical, zero-point energy. A member may never have been made. Each ion has the lowest form that any start reached. Other isomers weren't searched for, and may lie lower. The check that follows covers only the members that are marked as within it. On 16 measured thresholds of dissociative ionisation (of halomethanes, three hydrides and three carbonyls), ωB97M-V is off by a mean of 0.25 eV (2.1%), which passes the limit of 3% that was set beforehand, as do its trends."], "members": [{"member": "e⁻ + ReH → Re⁺ + H + 2 e⁻", "ωB97M-V": 10.06, "PBE0-D3(BJ)": 9.68, "r²SCAN-D4": 9.68, "B2GP-PLYP-D3(BJ)": 9.87, "CCSD(T)": 9.73}, {"member": "e⁻ + Re(O)H → ReO⁺ + H + 2 e⁻", "note": "The methods disagree on the spin of Re(O)H: the quintet is lower in PBE0-D3(BJ) and r²SCAN-D4, by up to 0.09 eV. The relaxed Re(O)H is taken as the triplet in every method. The methods disagree on the spin of ReO⁺: the triplet is lower in B2GP-PLYP-D3(BJ), by up to 0.37 eV. The relaxed ReO⁺ is taken as the quintet in every method. Its own record has more doubts.", "ωB97M-V": 11.87, "PBE0-D3(BJ)": 11.59, "r²SCAN-D4": 11.71, "B2GP-PLYP-D3(BJ)": 12.02, "CCSD(T)": 11.69}, {"member": "e⁻ + ReO2H → ReO2⁺ + H + 2 e⁻", "note": "The singlet of ReO2H lies too close to its triplet to be sure of its spin. The singlet of ReO2⁺ lies too close to its triplet to be sure of its spin.", "ωB97M-V": 12.67, "PBE0-D3(BJ)": 12.51, "r²SCAN-D4": 12.46, "B2GP-PLYP-D3(BJ)": 12.22, "CCSD(T)": 12.44}, {"member": "e⁻ + ReO3H → ReO3⁺ + H + 2 e⁻", "ωB97M-V": 14.19, "PBE0-D3(BJ)": 13.98, "r²SCAN-D4": 13.92, "B2GP-PLYP-D3(BJ)": 13.69, "CCSD(T)": 13.87}], "agreement": {"margin": 0.05, "all methods": {"on_each_member's_sign": {"agree": 4, "disagree": 0}, "on_each_pair's_order": {"agree": 6, "disagree": 0}}, "PBE0-D3(BJ) against ωB97M-V": {"on_each_member's_sign": {"agree": 4, "disagree": 0}, "on_each_pair's_order": {"agree": 6, "disagree": 0}, "mean_difference": -0.257, "mean_absolute_difference_as_percent_of_the_mean_size": 2.1, "mean_absolute_difference_in_changes_between_members_as_percent_of_their_mean_size": 5.5}, "r²SCAN-D4 against ωB97M-V": {"on_each_member's_sign": {"agree": 4, "disagree": 0}, "on_each_pair's_order": {"agree": 6, "disagree": 0}, "mean_difference": -0.255, "mean_absolute_difference_as_percent_of_the_mean_size": 2.1, "mean_absolute_difference_in_changes_between_members_as_percent_of_their_mean_size": 5.5}, "B2GP-PLYP-D3(BJ) against ωB97M-V": {"on_each_member's_sign": {"agree": 4, "disagree": 0}, "on_each_pair's_order": {"agree": 6, "disagree": 0}, "mean_difference": -0.248, "mean_absolute_difference_as_percent_of_the_mean_size": 2.6, "mean_absolute_difference_in_changes_between_members_as_percent_of_their_mean_size": 16.8}, "CCSD(T) against ωB97M-V": {"on_each_member's_sign": {"agree": 4, "disagree": 0}, "on_each_pair's_order": {"agree": 6, "disagree": 0}, "mean_difference": -0.265, "mean_absolute_difference_as_percent_of_the_mean_size": 2.2, "mean_absolute_difference_in_changes_between_members_as_percent_of_their_mean_size": 4.1}}}, {"quantity": "the threshold at 0 K of dissociative attachment, with the electron on what remains, in eV", "methods_and_checks": ["A threshold is the least energy that an electron has to bring for the parts at rest, with no barrier or resonance calculated, and a negative one means that the step gives out energy. Single points in PySCF, in a triple-zeta basis with diffuse functions (quadruple zeta for CCSD(T)), on ωB97X-D3(BJ) structures, with a shared spin–orbit shift and, unless the value is vertical, zero-point energy. A member may never have been made. Each ion has the lowest form that any start reached. Other isomers weren't searched for, and may lie lower. Thresholds of attachment aren't checked against measurements."], "members": [{"member": "e⁻ + Re(O)H → ReO⁻ + H", "note": "The methods disagree on the spin of Re(O)H: the quintet is lower in PBE0-D3(BJ) and r²SCAN-D4, by up to 0.09 eV. The relaxed Re(O)H is taken as the triplet in every method.", "ωB97M-V": 1.65, "PBE0-D3(BJ)": 1.68, "r²SCAN-D4": 1.88, "B2GP-PLYP-D3(BJ)": 1.78, "CCSD(T)": 1.66}, {"member": "e⁻ + ReO2H → ReO2⁻ + H", "note": "The singlet of ReO2H lies too close to its triplet to be sure of its spin.", "ωB97M-V": 0.72, "PBE0-D3(BJ)": 0.85, "r²SCAN-D4": 1.01, "B2GP-PLYP-D3(BJ)": 0.82, "CCSD(T)": 0.79}, {"member": "e⁻ + ReO3H → ReO3⁻ + H", "ωB97M-V": -0.17, "PBE0-D3(BJ)": 0.0, "r²SCAN-D4": 0.22, "B2GP-PLYP-D3(BJ)": 0.1, "CCSD(T)": -0.03}], "agreement": {"margin": 0.05, "all methods": {"on_each_member's_sign": {"agree": 2, "disagree": 1}, "on_each_pair's_order": {"agree": 3, "disagree": 0}}, "PBE0-D3(BJ) against ωB97M-V": {"on_each_member's_sign": {"agree": 2, "disagree": 0, "too_close_to_tell": 1}, "on_each_pair's_order": {"agree": 3, "disagree": 0}, "mean_difference": 0.11, "mean_absolute_difference_as_percent_of_the_mean_size": 13.0, "mean_absolute_difference_in_changes_between_members_as_percent_of_their_mean_size": 7.7}, "r²SCAN-D4 against ωB97M-V": {"on_each_member's_sign": {"agree": 2, "disagree": 1}, "on_each_pair's_order": {"agree": 3, "disagree": 0}, "mean_difference": 0.303, "mean_absolute_difference_as_percent_of_the_mean_size": 35.8, "mean_absolute_difference_in_changes_between_members_as_percent_of_their_mean_size": 8.8}, "B2GP-PLYP-D3(BJ) against ωB97M-V": {"on_each_member's_sign": {"agree": 2, "disagree": 1}, "on_each_pair's_order": {"agree": 3, "disagree": 0}, "mean_difference": 0.167, "mean_absolute_difference_as_percent_of_the_mean_size": 19.7, "mean_absolute_difference_in_changes_between_members_as_percent_of_their_mean_size": 9.3}, "CCSD(T) against ωB97M-V": {"on_each_member's_sign": {"agree": 2, "disagree": 0, "too_close_to_tell": 1}, "on_each_pair's_order": {"agree": 3, "disagree": 0}, "mean_difference": 0.0733, "mean_absolute_difference_as_percent_of_the_mean_size": 8.7, "mean_absolute_difference_in_changes_between_members_as_percent_of_their_mean_size": 7.1}}}]}